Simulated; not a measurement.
{"formula": "C22H14", "space_group": "P2_1", "property": "point defect", "of": {"defect": "Si on C's site", "site": ["C", "2a", 0.4451, 0.6184, 0.8509]}, "method": {"name": "DD-RSH-CAM supercell at one k-point, with the atoms held where r²SCAN+rVV10 left them after a search in PBEsol, and corrected for its size", "program": "VASP 6.6.1, with our DFT code for the band gap and the permittivities, and pydefect 0.10.1 for the correction"}, "notes": ["An electron that might trap itself beside it wasn't sought. Only the nearest neighbours are listed, so longer bonds may be left out.", "The remaining notes are on the crystal's structure and ground state.", "In a crystal of molecules, the gap in r²SCAN+rVV10 was typically 35 to 45% narrower than by G₀W₀ in our tests."], "structure": {"cell": {"a": 8.33, "b": 5.948, "c": 13.329, "beta": 89.36}, "sites": [["C", "2a", -0.0002, 0.0104, 0.1569], ["C", "2a", 0.0381, 1.0091, 0.2573], ["C", "2a", 0.0534, 0.8377, 0.0931], ["C", "2a", 0.1269, 1, 0.4712], ["C", "2a", 0.1291, 0.8336, 0.2991], ["C", "2a", 0.1419, 0.6631, 0.1317], ["C", "2a", 0.1702, 0.9957, 0.5698], ["C", "2a", 0.1718, 0.8265, 0.4039], ["C", "2a", 0.1796, 0.656, 0.2345], ["C", "2a", 0.2604, 0.6423, 0.4414], ["C", "2a", 0.2614, 0.817, 0.6099], ["C", "2a", 0.2682, 0.4741, 0.275], ["C", "2a", 0.2682, 0.9846, 0.783], ["C", "2a", 0.3064, 0.467, 0.374], ["C", "2a", 0.3051, 0.6372, 0.5454], ["C", "2a", 0.3082, 0.8129, 0.7141], ["C", "2a", 0.3156, 0.9729, 0.8818], ["C", "2a", 0.3959, 0.4555, 0.585], ["C", "2a", 0.3982, 0.6267, 0.7498], ["C", "2a", 0.4047, 0.7885, 0.9163], ["C", "2a", 0.4408, 0.4507, 0.6827], ["C", "2a", 0.4451, 0.6184, 0.8509], ["H", "2a", -0.0033, 0.1464, 0.3039], ["H", "2a", 0.025, 0.8423, 0.014], ["H", "2a", 0.0728, 0.6465, 0.8721], ["H", "2a", 0.0577, 0.1419, 0.4449], ["H", "2a", 0.1334, 0.1338, 0.6176], ["H", "2a", 0.1845, 0.5275, 0.0838], ["H", "2a", 0.199, 0.129, 0.7595], ["H", "2a", 0.2818, 0.1067, 0.9332], ["H", "2a", 0.3059, 0.3397, 0.2252], ["H", "2a", 0.3739, 0.3242, 0.4008], ["H", "2a", 0.4307, 0.3171, 0.5371], ["H", "2a", 0.4403, 0.7789, 0.9942], ["H", "2a", 0.4847, 0.975, 0.1249], ["H", "2a", 0.4904, 0.8101, 0.2889]], "relaxed_in": "r²SCAN+rVV10", "starting_structure": "a measured one from the Crystallography Open Database"}, "values": {"host_band_gap_eV": 3.97, "stable_charges": [0, -1], "transition_levels": [{"charges": "0/-1", "above_valence_band_eV": 3.61, "below_conduction_band_eV": 0.36}]}, "ground_state": {"method": "r²SCAN+rVV10", "program": "our DFT code", "energy_above_hull_meV_per_atom": 135, "magnetic_order": "none"}, "notes_on_the_results": {"notes": ["Charges from +2 to −2 were calculated, in a supercell of 144 atoms whose images lie 10.2 Å apart. There, at one mean-value k-point, away from Γ, VASP relaxed 17 defect structures with PBEsol, and then, with r²SCAN+rVV10, the best at each charge that the defect held. A relaxation stops, often at its first step in the second functional, once it is predicted to gain under 4 meV more in the first or 8 meV in the second, and that gain is counted. One that runs out of steps may have up to 50 meV left. The size correction (after Kumagai and Oba) uses a static permittivity of 2.8 to 4.9 by axis. Of three sites it is on the one that is lowest at a charge of 0, by 0.07 and 0.15 eV in PBEsol. Its other charges were started only there, and on another site its levels may differ. Of the 22 sites that C has, only three were calculated.", "VASP then ran DD-RSH-CAM on two of the defect's structures and on the perfect cell, with the atoms held. Those are the states that were stable in r²SCAN or might become so, and the hybrid hasn't tested any other charge. The valence-band top is the perfect cell's highest level, moved by r²SCAN's step from its k-point to the true top, and the gap of 4.0 eV is DD-RSH-CAM's by our DFT code. DD-RSH-CAM's share of exact exchange falls from 100% at short range to 28% at long range, which is the inverse of the crystal's electronic permittivity, and is half way between at 0.4 Å.", "As the Fermi level rises through the gap, the defect's charge goes from 0 to −1. (0/−1) lies 3.61 eV above the valence-band top and 0.36 eV below the conduction-band bottom. No positive state was found to be stable in the gap.", "Counting from the valence-band top, the study from r²SCAN+rVV10's energies, in HSE06's gap of 3.0 eV, has (0/−1) at 2.88 eV. That puts (0/−1) 0.08 eV below HSE06's conduction-band bottom.", "At a charge of 0, it has 1 H at 1.47 Å and 2 C at 1.74 to 1.78 Å, where C had 1 H at 1.09 Å and 2 C at 1.38 to 1.41 Å, and lies 0.3 Å off the site, and one H atom has moved 0.7 Å away from the defect's site. At a charge of −1, with one unpaired electron and 44% of the atoms' spin on one Si and two C, it has 1 H at 1.50 Å and 1 C at 1.80 Å, where C had 1 H at 1.09 Å and 1 C at 1.38 Å, and lies 0.4 Å off the site, and 2 H atoms have moved 0.7 Å away from the defect's site."], "on_the_method": {"known_error": "This sort of defect wasn't checked systematically, but donors' levels deeper than 0.1 eV were 0.4 eV from measured ones on average, and anion vacancies' 0.2 eV."}}, "run_times": {"this_property": ["Our DFT code, r²SCAN DFPT permittivity and Born charges with their ground state (72 atoms, 24 k-points, further k-points of its own for the field's response): 51 s on 16 vCPUs (Intel Xeon).", "Our DFT code, RPA@r²SCAN dielectric matrix at one q-point with its ground state (72 atoms, 2 k-points, 2,755 empty bands, 100 eV screening cutoff): 5.8 min on 16 vCPUs (Intel Xeon).", "Our DFT code, DD-RSH-CAM single point (72 atoms, 18 k-points): 4.4 min on 32 vCPUs (Intel Xeon).", "Our DFT code, DD-RSH-CAM's screened stand-in single point with band energies (72 atoms, 18 k-points, bands at 1 k-point): 5.1 min on 32 vCPUs (Intel Xeon).", "Our DFT code, r²SCAN single point, 2 runs (72 atoms): 16 s (18 k-points) and 21 s (60 k-points) on 16 vCPUs.", "Our DFT code, r²SCAN single point with band energies, 4 runs (72 atoms): from 16 s (32 k-points, bands at 4 k-points) to 39 s (18 k-points, bands at 23 k-points) on 16 vCPUs, summing to 1.8 min.", "Our DFT code, HSE06 single point with band energies (72 atoms, 18 k-points, bands at 1 k-point): 5.2 min on 32 vCPUs (Intel Xeon).", "Our DFT code, r²SCAN DFPT Γ-point phonons, permittivity and Born charges with their ground state (72 atoms, 24 k-points, further k-points of its own for the field's response): 4.0 min on 16 vCPUs (AMD EPYC).", "pydefect, finite-size charge corrections, 15 runs: 2 to 4 s each on 4 vCPUs (AMD EPYC), summing to 41 s.", "Its runs, timed or not, include those on the perfect crystal, and the semilocal search for the defect's structures."]}}